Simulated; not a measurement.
{"material": "amorphous SiO₂/largely crystalline HfO₂ with an oxide layer of 50% Sc and 50% Ta, at 10.9×10¹⁴ cations/cm²", "family": "thinner and thicker dipole layers between amorphous silica and largely crystalline hafnia", "design": {"dopant": "Ta", "codopant": "Sc", "share": 50, "cations": 12}, "added_cations_1e14_per_cm2": {"Sc": 5.44, "Ta": 5.44}, "method": "Learned potentials made this structure. NEP89 quenched the two films, and PET-MAD relaxed them, and then, with every mass set to 25 u, melted the middle of the stack at 5000 K, held it at 3200 K for 4.5 ps, cooled it to 1400 K in 9 ps and then to 100 K, and relaxed it. r²SCAN at 500 eV (PAW, Γ point, dipole correction) then relaxed it for up to 12 steps, towards 0.12 eV/Å. Atoms tagged 0 stayed where the potentials put them, and those tagged 2 moved as one body. The undoped stacks' and crystalline oxides' values were calculated beforehand in the DFT code, with the same PAW files. A threshold shift is the vacuum step of a blank, which is the same stack with a layer of HfO₂, less this stack's. The blank's layer has as many cations as this one. What HSE06 adds to the blank is taken from a blank with eight. No cell was tested for whether bonds still join the silica to the hafnia.", "check_against_measurements": "At this dose the method failed its check. With La, Al and Y, mean shifts from the blank were 0.37 V off, where predicting no shift gives 0.29, though the three came out in the measured order. From the stack with no layer, which wasn't the check's zero, they were 0.20 V off. The measured values were interpolated or scaled from other doses, and the other elements and quantities are unchecked at this one. Measured with Sc alone, in other stacks: −0.05 V for a whole film of its oxide, with fixed charge taken out (Adachi et al., ECS Transactions 11(4), 157, 2007). Measured with Ta alone, in other stacks: about +0.1 V from a cap of unknown dose (Sato et al., VLSI Symposium 2008).", "limits": "There is no silicon channel, gate metal or fixed charge, and the layer was put at the interface by hand. The potentials have no explicit long-range electrostatics. PET-MAD's energies favour large dipoles more than r²SCAN's do, so it probably exaggerates differences between layers. The slab's free faces can set its gap. The melt's height is fixed by an assumed volume for each oxide, which the added thickness mostly repeats.", "note": "This is one small glass. Its step scatters from glass to glass by 0.6 to 1.2 V, depending on the layer, so only the mean of many is a prediction. A state's shares are as the DFT code divides it among the atoms, and another division would give other shares.", "zero_of_the_shifts": "The blank only adds HfO₂ to HfO₂, which should shift nothing, yet its vacuum step lies 0.41 ± 0.05 V from that of the stack with no layer, for an unknown cause. So the zero of these shifts is unsure by about that much, and those from the blank were mostly more negative than the measured ones. This layer's mean shift is negative from the blank and positive from the stack with no layer, so the calculation doesn't show which way it moves a threshold.", "threshold_shift_of_all_cells_V": {"mean": -0.111, "standard_error": 0.075, "cells": 128, "mean_from_the_stack_with_no_layer": 0.299}, "r2SCAN": {"vacuum_step_hafnia_less_silica_eV": -1.468, "slab_gap_eV": 3.827, "highest_filled_state_shares": {"O": 0.95, "Si": 0.01, "Hf": 0.01, "Sc": 0.02, "Ta": 0.01}, "lowest_empty_state_shares": {"O": 0.34, "Si": 0.0, "Hf": 0.03, "Sc": 0.03, "Ta": 0.6}, "threshold_shift_V": 0.4, "largest_force_left_eV_per_angstrom": 0.071, "dopants": {"Sc": {"effective_coordination_number": 5.0, "oxygen_bond_angstrom": 2.069, "share_of_its_oxygens_on_Si": 0.43, "share_of_its_oxygens_on_Hf": 0.53}, "Ta": {"effective_coordination_number": 4.76, "oxygen_bond_angstrom": 1.917, "share_of_its_oxygens_on_Si": 0.16, "share_of_its_oxygens_on_Hf": 0.52}}, "Si_O_Si_bridges": 43, "oxygens_on_one_Si": 12, "O_O_bonds": 0}, "structure_from_the_learned_potentials": {"cell_angstrom": [10.5, 10.5, 31.0], "elements": "O O Si O Si O Si O O O O Si O Si O O Si O O O O O O Si O O O O Si O O O Si Si Si O O Si O O Si O Si O O Si Si O O Si O Si Si O Si Si O O O O O O O O O O O Si O O Si Si Hf O O Hf O Hf Hf O O O O O O Hf O Hf O O O O O Hf Hf O Hf Hf O O Hf Hf O O Hf Hf Hf O O Hf O Hf O O O O O O Hf Hf O O O Hf O Hf O O O O O O O O O O O O Hf O O O Hf Hf O O Sc O O O Sc O O Ta Ta O Sc O O O O O Ta O O O O Ta Sc O Sc O Ta O O O O Ta Sc O", "tags": "111000110001001010101111110011110111101001001100010100001011100110110101222222112212222211212222122111211211212111222212121211211121111121121121111111111111111111111111111111111111", "positions_angstrom": [[7.454, 3.098, 10.503], [3.615, 5.649, 9.971], [9.479, 6.803, 10.044], [10.055, 2.446, 9.129], [4.059, 4.326, 6.179], [10.076, 6.903, 7.971], [3.586, 6.467, 11.368], [8.258, 1.875, 12.602], [9.13, 8.247, 6.092], [6.52, 6.773, 7.934], [8.006, 0.011, 6.024], [4.68, 9.297, 10.987], [5.602, 4.932, 6.113], [1.937, 6.441, 5.871], [0.651, 7.363, 9.915], [5.473, 0.71, 6.761], [9.31, 2.844, 18.731], [7.048, 4.171, 8.166], [6.992, 6.924, 12.928], [9.766, 10.467, 7.877], [9.127, 0.523, 10.432], [5.611, 8.266, 10.023], [4.223, 0.09, 10.028], [3.374, 1.411, 9.636], [4.003, 2.936, 9.825], [9.607, 6.896, 11.686], [3.003, 5.303, 5.333], [2.064, 6.485, 7.496], [9.168, 0.619, 12.069], [6.792, 4.197, 12.782], [1.651, 4.03, 9.313], [3.34, 9.664, 15.793], [3.913, 1.186, 6.605], [6.34, 5.677, 12.198], [7.56, 4.503, 9.713], [5.691, 1.848, 12.223], [2.116, 6.197, 12.047], [9.46, 9.825, 6.387], [6.642, 5.549, 10.568], [7.665, 1.368, 8.219], [1.809, 9.397, 6.128], [8.275, 7.812, 9.658], [6.841, 5.403, 7.11], [6.835, 9.361, 8.137], [8.827, 9.702, 12.666], [0.832, 2.838, 10.008], [6.793, 7.977, 8.993], [0.389, 10.054, 5.603], [3.007, 0.001, 5.896], [5.151, 0.51, 13.028], [3.948, 2.685, 5.887], [3.256, 4.274, 9.215], [1.074, 7.456, 8.332], [0.328, 6.162, 5.566], [9.141, 1.09, 8.893], [9.542, 6.713, 6.444], [8.013, 8.888, 15.293], [3.537, 4.511, 7.66], [9.15, 0.964, 15.654], [4.084, 1.367, 14.183], [9.032, 5.257, 9.693], [3.166, 1.264, 8.051], [1.465, 8.93, 7.691], [0.27, 3.422, 11.428], [3.573, 8.085, 11.249], [2.218, 7.992, 5.366], [0.16, 1.134, 12.709], [7.014, 2.758, 12.046], [8.254, 5.712, 6.331], [1.844, 1.556, 10.242], [6.946, 0.243, 7.267], [0.644, 2.734, 12.826], [9.823, 8.785, 25.23], [2.82, 2.288, 23.661], [8.068, 4.692, 25.656], [8.072, 0.878, 24.141], [9.818, 2.29, 23.658], [4.57, 0.878, 24.144], [4.869, 5.044, 20.253], [8.094, 8.955, 21.656], [2.82, 7.536, 23.644], [1.071, 9.93, 25.662], [8.157, 1.758, 19.1], [8.074, 9.934, 25.662], [9.822, 5.009, 23.842], [6.322, 8.787, 25.234], [6.32, 10.263, 23.852], [1.073, 6.124, 24.124], [2.637, 0.742, 20.075], [9.91, 3.594, 20.057], [4.568, 9.934, 25.667], [8.019, 1.323, 21.816], [9.826, 7.536, 23.642], [2.822, 3.541, 25.242], [6.321, 3.545, 25.238], [8.069, 2.248, 25.613], [2.699, 2.315, 21.537], [9.82, 3.542, 25.24], [9.823, 10.263, 23.846], [6.426, 9.318, 19.81], [4.547, 10.397, 20.06], [1.06, 4.935, 20.449], [4.573, 2.246, 25.618], [6.602, 3.941, 20.363], [6.366, 7.838, 21.507], [1.072, 0.877, 24.14], [8.336, 10.315, 20.031], [1.708, 8.885, 21.096], [1.071, 7.488, 25.6], [2.988, 7.458, 21.565], [1.072, 4.686, 25.658], [3.167, 2.904, 17.924], [1.148, 3.66, 21.949], [4.711, 6.319, 22.028], [6.321, 5.01, 23.836], [8.074, 7.494, 25.595], [6.317, 2.289, 23.657], [2.823, 5.006, 23.844], [4.866, 0.732, 16.057], [8.072, 6.127, 24.122], [5.798, 1.446, 19.8], [4.573, 4.69, 25.658], [8.009, 6.441, 21.949], [2.821, 8.785, 25.232], [4.492, 7.269, 17.027], [6.019, 7.998, 18.092], [1.067, 2.243, 25.615], [4.52, 1.052, 21.96], [5.929, 9.664, 16.936], [1.746, 1.44, 15.272], [6.323, 7.539, 23.643], [2.715, 4.844, 14.442], [1.115, 1.076, 22.1], [1.923, 6.975, 16.534], [4.267, 2.858, 16.069], [3.966, 1.105, 17.904], [4.575, 7.493, 25.595], [10.209, 0.863, 20.044], [6.167, 2.402, 21.535], [2.821, 10.261, 23.848], [1.025, 6.425, 21.974], [4.511, 8.855, 21.495], [4.572, 6.125, 24.123], [9.646, 7.489, 21.466], [3.932, 8.906, 18.817], [6.044, 10.481, 14.345], [7.269, 8.819, 13.437], [7.57, 6.967, 17.598], [4.727, 3.998, 18.479], [5.907, 6.753, 19.823], [2.149, 0.24, 13.52], [5.918, 9.754, 12.017], [2.259, 2.452, 12.914], [1.073, 10.053, 19.792], [3.027, 8.46, 17.147], [6.633, 1.562, 16.686], [8.975, 5.82, 18.08], [8.438, 9.831, 18.043], [4.716, 5.836, 12.316], [1.908, 3.72, 16.474], [3.739, 10.299, 12.428], [10.256, 5.251, 16.657], [2.888, 2.983, 14.761], [1.24, 8.979, 13.018], [9.91, 8.933, 20.027], [0.257, 3.516, 14.188], [0.025, 2.382, 17.818], [7.829, 10.352, 16.378], [10.031, 2.233, 21.631], [8.274, 3.924, 18.001], [0.006, 2.288, 15.875], [0.37, 6.527, 14.235], [0.711, 7.288, 12.59], [2.876, 5.994, 20.134], [10.045, 6.229, 19.822], [4.366, 3.579, 21.583], [2.291, 3.4, 19.678], [1.249, 5.526, 15.61], [6.528, 2.783, 18.334], [1.475, 9.384, 18.1]]}, "structure_after_r2SCAN": {"cell_angstrom": [10.5, 10.5, 31.0], "elements": "O O Si O Si O Si O O O O Si O Si O O Si O O O O O O Si O O O O Si O O O Si Si Si O O Si O O Si O Si O O Si Si O O Si O Si Si O Si Si O O O O O O O O O O O Si O O Si Si Hf O O Hf O Hf Hf O O O O O O Hf O Hf O O O O O Hf Hf O Hf Hf O O Hf Hf O O Hf Hf Hf O O Hf O Hf O O O O O O Hf Hf O O O Hf O Hf O O O O O O O O O O O O Hf O O O Hf Hf O O Sc O O O Sc O O Ta Ta O Sc O O O O O Ta O O O O Ta Sc O Sc O Ta O O O O Ta Sc O", "tags": "111000110001001010101111110011110111101001001100010100001011100110110101222222112212222211212222122111211211212111222212121211211121111121121121111111111111111111111111111111111111", "positions_angstrom": [[7.335, 3.013, 10.531], [3.655, 5.572, 9.979], [9.468, 6.73, 10.037], [10.055, 2.446, 9.129], [4.059, 4.326, 6.179], [10.076, 6.903, 7.971], [3.581, 6.379, 11.373], [8.212, 1.772, 12.595], [9.13, 8.247, 6.092], [6.52, 6.773, 7.934], [8.006, 0.011, 6.024], [4.637, 9.222, 10.978], [5.602, 4.932, 6.113], [1.937, 6.441, 5.871], [0.643, 7.309, 9.914], [5.473, 0.71, 6.761], [9.337, 2.138, 18.951], [7.048, 4.171, 8.166], [7.03, 6.766, 12.975], [9.766, 10.467, 7.877], [9.109, 0.486, 10.412], [5.591, 8.23, 10.001], [4.228, 0.036, 10.007], [3.382, 1.36, 9.635], [4.016, 2.883, 9.831], [9.599, 6.755, 11.688], [3.003, 5.303, 5.333], [2.064, 6.485, 7.496], [9.117, 0.524, 12.042], [6.701, 4.069, 12.813], [1.666, 3.98, 9.337], [3.356, 8.987, 16.044], [3.913, 1.186, 6.605], [6.317, 5.565, 12.232], [7.52, 4.429, 9.738], [5.632, 1.692, 12.439], [2.122, 6.045, 12.059], [9.46, 9.825, 6.387], [6.619, 5.475, 10.606], [7.665, 1.368, 8.219], [1.809, 9.397, 6.128], [8.266, 7.76, 9.676], [6.841, 5.403, 7.11], [6.835, 9.361, 8.137], [8.776, 9.603, 12.62], [0.848, 2.783, 10.026], [6.793, 7.977, 8.993], [0.389, 10.054, 5.603], [3.007, 0.001, 5.896], [5.104, 0.255, 13.1], [3.948, 2.685, 5.887], [3.27, 4.218, 9.211], [1.074, 7.456, 8.332], [0.328, 6.162, 5.566], [9.141, 1.09, 8.893], [9.542, 6.713, 6.444], [8.118, 8.642, 15.293], [3.537, 4.511, 7.66], [9.07, 0.706, 16.028], [3.932, 0.84, 14.321], [9.001, 5.182, 9.692], [3.166, 1.264, 8.051], [1.465, 8.93, 7.691], [0.34, 3.314, 11.491], [3.54, 7.98, 11.189], [2.218, 7.992, 5.366], [0.121, 0.989, 12.677], [6.924, 2.629, 12.089], [8.254, 5.712, 6.331], [1.848, 1.488, 10.236], [6.946, 0.243, 7.267], [0.682, 2.552, 12.863], [9.855, 7.876, 25.42], [2.852, 1.379, 23.851], [8.1, 3.783, 25.846], [8.104, -0.031, 24.331], [9.85, 1.381, 23.848], [4.602, -0.031, 24.334], [4.894, 4.23, 20.459], [8.11, 8.08, 21.818], [2.852, 6.627, 23.835], [1.103, 9.021, 25.852], [8.201, 1.011, 19.237], [8.107, 9.025, 25.852], [9.854, 4.099, 24.032], [6.354, 7.878, 25.424], [6.352, 9.354, 24.042], [1.105, 5.214, 24.314], [2.733, -0.134, 20.316], [9.877, 2.787, 20.353], [4.6, 9.024, 25.857], [8.045, 0.453, 21.973], [9.858, 6.627, 23.832], [2.854, 2.632, 25.433], [6.353, 2.635, 25.428], [8.101, 1.339, 25.804], [2.74, 1.458, 21.721], [9.852, 2.633, 25.43], [9.855, 9.353, 24.036], [6.475, 8.501, 19.977], [4.621, 9.534, 20.323], [1.067, 4.066, 20.663], [4.605, 1.337, 25.808], [6.617, 3.117, 20.582], [6.418, 6.953, 21.671], [1.104, -0.032, 24.33], [8.362, 9.518, 20.188], [1.664, 7.978, 21.368], [1.103, 6.578, 25.79], [3.003, 6.596, 21.768], [1.104, 3.777, 25.848], [3.105, 2.28, 18.04], [1.184, 2.761, 22.158], [4.748, 5.446, 22.218], [6.353, 4.1, 24.026], [8.106, 6.585, 25.786], [6.349, 1.38, 23.848], [2.855, 4.097, 24.034], [4.795, 0.084, 16.198], [8.104, 5.218, 24.312], [5.811, 0.631, 19.972], [4.605, 3.781, 25.848], [8.061, 5.567, 22.118], [2.853, 7.876, 25.422], [4.487, 6.557, 17.159], [6.035, 7.302, 18.2], [1.099, 1.334, 25.805], [4.588, 0.18, 22.181], [5.983, 9.0, 17.029], [1.579, 1.098, 15.251], [6.355, 6.63, 23.834], [2.713, 4.418, 14.577], [1.136, 0.149, 22.257], [1.794, 6.334, 16.717], [4.248, 2.27, 16.21], [3.805, 0.484, 17.971], [4.607, 6.584, 25.786], [10.244, 0.088, 20.175], [6.185, 1.556, 21.727], [2.853, 9.352, 24.039], [1.038, 5.512, 22.177], [4.546, 7.971, 21.687], [4.604, 5.216, 24.313], [9.689, 6.638, 21.624], [4.014, 8.17, 18.97], [5.961, 10.12, 14.402], [7.28, 8.656, 13.456], [7.627, 6.294, 17.752], [4.73, 3.24, 18.684], [5.911, 5.946, 19.953], [2.055, 0.028, 13.423], [5.898, 9.615, 12.03], [2.279, 2.194, 12.988], [1.103, 9.257, 20.1], [3.017, 7.737, 17.331], [6.532, 0.921, 16.914], [9.048, 5.124, 18.137], [8.483, 9.117, 18.194], [4.706, 5.802, 12.357], [1.902, 3.234, 16.582], [3.709, 10.133, 12.348], [10.132, 4.456, 16.543], [2.876, 2.525, 14.919], [1.185, 8.752, 13.046], [9.922, 8.149, 20.241], [0.27, 3.28, 14.251], [0.124, 1.89, 18.037], [7.867, 9.874, 16.612], [10.058, 1.37, 21.826], [8.304, 3.244, 18.251], [-0.09, 2.091, 16.072], [0.396, 6.233, 14.29], [0.682, 7.056, 12.644], [2.894, 5.146, 20.338], [10.115, 5.416, 19.944], [4.389, 2.711, 21.773], [2.32, 2.558, 19.893], [1.148, 5.016, 15.566], [6.533, 2.081, 18.578], [1.525, 8.598, 18.418]]}, "run_times": ["melt and quench of 2 cells with the learned potential PET-MAD, 64 runs (180 atoms): 2,666 to 7,675 s each on 4 vCPUs (AMD EPYC, Intel Xeon).", "r²SCAN relaxation, 128 runs (180 atoms): 144 to 955 s each on 16 vCPUs (AMD EPYC, Intel Xeon).", "HSE06 single point, 4 runs (180 atoms): 532 to 933 s each on 16 vCPUs (AMD EPYC)."]}